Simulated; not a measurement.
{"formula": "AgCd2InS4", "space_group": "Cm", "property": "Raman spectrum", "method": {"name": "harmonic modes at Γ, from force constants by displacements in r²SCAN+rVV10, and Born charges and Raman tensors by perturbation theory in r²SCAN, with Placzek's formula for a powder's areas at 532 nm and 300 K, off resonance", "program": "The DFT code, with our own scripts for the modes, their symmetries and their areas", "known_error": "In our tests on 40 insulators, half of 110 measured Raman lines were met within 1.4%, and nine in ten within 7%."}, "notes": ["Strongest means of largest area. Widths aren't calculated, and a narrow line may stand taller.", "Only a few kinds of bond are examined in naming a mode's motion, so it may also stretch others.", "Stability away from Γ wasn't calculated.", "The remaining notes are on the crystal's structure and ground state.", "r²SCAN+rVV10 puts Cu's and Ag's filled d levels too high, so such a compound's gap is typically 0.6 to 1.1 eV too narrow, and can close."], "caution": "Some of these results are doubtful; see the notes after them.", "values": {"lines_allowed_by_symmetry": 21, "strongest_line_cm-1": null, "strongest_line_percent_of_area": null, "strongest_line_efficiency_1e-9_per_cm_per_sr": null, "total_efficiency_1e-9_per_cm_per_sr": null, "lines": [{"frequency_cm-1": 23, "symmetry": "A″", "area_percent_of_strongest": null, "kinetic_energy_and_motion": "Ag 60%, Cd 23%, S 16%"}, {"frequency_cm-1": 35, "symmetry": "A′", "area_percent_of_strongest": null, "kinetic_energy_and_motion": "Ag 49%, Cd 31%"}, {"frequency_cm-1": 42, "symmetry": "A′", "area_percent_of_strongest": null, "kinetic_energy_and_motion": "Cd 62%, In 21%, S 16%"}, {"frequency_cm-1": 45, "symmetry": "A′", "area_percent_of_strongest": null, "kinetic_energy_and_motion": "Ag 34%, Cd 30%, In 22%"}, {"frequency_cm-1": 47, "symmetry": "A″", "area_percent_of_strongest": null, "kinetic_energy_and_motion": "Cd 86%"}, {"frequency_cm-1": 52, "symmetry": "A″", "area_percent_of_strongest": null, "kinetic_energy_and_motion": "In 62%, Cd 18%"}, {"frequency_cm-1": 109, "symmetry": "A′", "area_percent_of_strongest": null, "kinetic_energy_and_motion": "Ag 32%, Cd 28%, In 27%"}, {"frequency_cm-1": 124, "symmetry": "A′", "area_percent_of_strongest": null, "kinetic_energy_and_motion": "Cd 49%, Ag 38%"}, {"frequency_cm-1": 142, "symmetry": "A′", "area_percent_of_strongest": null, "kinetic_energy_and_motion": "Cd 67%, In 26%"}, {"frequency_cm-1": 210, "symmetry": "A″", "area_percent_of_strongest": null, "kinetic_energy_and_motion": "S 82%"}, {"frequency_cm-1": 221, "symmetry": "A′", "area_percent_of_strongest": null, "kinetic_energy_and_motion": "S 76%, Cd 17%; stretches Cd–S"}, {"frequency_cm-1": 231, "symmetry": "A″", "area_percent_of_strongest": null, "kinetic_energy_and_motion": "S 85%; stretches Cd–S"}, {"frequency_cm-1": 242, "symmetry": "A′", "area_percent_of_strongest": null, "kinetic_energy_and_motion": "S 84%, Cd 16%; stretches Cd–S"}, {"frequency_cm-1": 250, "symmetry": "A′", "area_percent_of_strongest": null, "kinetic_energy_and_motion": "S 82%"}, {"frequency_cm-1": 268, "symmetry": "A″", "area_percent_of_strongest": null, "kinetic_energy_and_motion": "S 84%; stretches In–S"}, {"frequency_cm-1": 272, "symmetry": "A′", "area_percent_of_strongest": null, "kinetic_energy_and_motion": "S 86%; stretches In–S and Cd–S"}, {"frequency_cm-1": 277, "symmetry": "A′", "area_percent_of_strongest": null, "kinetic_energy_and_motion": "S 90%; stretches Cd–S"}, {"frequency_cm-1": 291, "symmetry": "A″", "area_percent_of_strongest": null, "kinetic_energy_and_motion": "S 82%, Cd 17%; stretches Cd–S"}, {"frequency_cm-1": 303, "symmetry": "A′", "area_percent_of_strongest": null, "kinetic_energy_and_motion": "S 90%; stretches In–S and Cd–S"}, {"frequency_cm-1": 304, "symmetry": "A′", "area_percent_of_strongest": null, "kinetic_energy_and_motion": "S 92%; stretches Cd–S"}, {"frequency_cm-1": 329, "symmetry": "A′", "area_percent_of_strongest": null, "kinetic_energy_and_motion": "S 88%; stretches In–S"}], "optical_modes_by_where_symmetry_allows_them": {"Raman and infrared": "14A′ + 7A″"}, "mean_electronic_permittivity": 6.15}, "structure": {"cell": {"a": 15.053, "b": 4.11, "c": 7.151, "beta": 116.96}, "sites": [["Ag", "2a", 0, 0, 0], ["Cd", "2a", 0.2413, 0, 0.5728], ["Cd", "2a", 0.7507, 0, 0.0965], ["In", "2a", 0.4919, 0, 0.5238], ["S", "2a", 0.1868, 0, 0.1893], ["S", "2a", 0.4279, 0, 0.7795], ["S", "2a", 0.6784, 0, 0.6935], ["S", "2a", 0.9433, 0, 0.2934]], "relaxed_in": "r²SCAN+rVV10", "starting_structure": "a calculated one from the Materials Project"}, "ground_state": {"method": "r²SCAN+rVV10", "program": "dft", "energy_above_hull_meV_per_atom": 27, "magnetic_order": "none"}, "notes_on_the_results": {"notes": ["In r²SCAN+rVV10 the least direct gap is only 0.57 eV, under our limit of 0.7 eV, below which a response of third order depends strongly on the gap, and may not be converged. So the lines' areas are unsettled, and nothing that rests on them counts as a value.", "Its lines under 50 cm⁻¹ aren't counted among the strongest, in the shares or in the efficiencies. They lie close to the laser's own line, and their areas go nearly as the inverse square of an unsure frequency. As calculated, and in percent of the strongest line above 50 cm⁻¹, those areas are 35 at 23, 17 at 35, 8 at 42, 10 at 45 and 3 at 47 cm⁻¹.", "By the unsettled areas, the line of largest area above 50 cm⁻¹, at 277 cm⁻¹ and of symmetry A′, has an efficiency of 1990 × 10⁻⁹ per cm and steradian, and 24% of the area of all the transverse lines above 50 cm⁻¹. Together, they have 8200 × 10⁻⁹ per cm and steradian.", "The line at 329 cm⁻¹ is 83% as strong as the strongest, so a small error could make them change places.", "In the vibration at 277 cm⁻¹, with the largest move of an atom taken as 0.1 Å, the first-order changes of length include −0.01 to +0.09 Å for In–S (2.42 to 2.53 Å long, and changing most at 2.50), −0.04 to +0.11 Å for Cd–S (2.48 to 2.59 Å long, and changing most at 2.51) and −0.10 to −0.02 Å for Ag–S (2.51 to 2.60 Å long, and changing most at 2.51).", "For the three strongest lines above 50 cm⁻¹ by the unsettled areas, the sites with at least 15% of the kinetic energy are: S1 (34%), S2 (32%) and S3 (21%) in the A′ line at 277 cm⁻¹; S2 (76%) in the A′ line at 329 cm⁻¹; S4 (71%) in the A′ line at 272 cm⁻¹. An element's sites are numbered in the structure's order.", "With a least direct gap of only 0.57 eV in r²SCAN+rVV10, the Raman strengths are rough, and in our test a gap of 1.2 eV gave ZnO the wrong strongest line. They grow fast as a gap narrows, so any error in the gap shows in them, and a laser of 2.33 eV that is near the real gap, or above it, gives other strengths, by resonance.", "Polar modes are given at their transverse frequencies, with only the Raman area that is scattered within about 15 cm⁻¹ of those. Their longitudinal and oblique waves scatter at other frequencies, up to 343 cm⁻¹, and are left out of the lines, the total and the shares."]}, "run_times": {"this_property": ["r²SCAN+rVV10 finite-difference Γ-point phonons with their ground state (8 atoms, 192 k-points): 3.1 min on 16 vCPUs (AMD EPYC).", "r²SCAN DFPT permittivity and Born charges with their ground state (8 atoms, 192 k-points, further k-points of its own for the field's response): 6 s on one H100 GPU.", "r²SCAN DFPT Raman tensors and χ⁽²⁾ with their ground state (8 atoms, 48 k-points, 384-point k-mesh for the density and further k-points of its own for the field's response): 6.2 min on 16 vCPUs (AMD EPYC).", "Together these used 2.5 vCPU-hours and 6 s of an H100."]}}